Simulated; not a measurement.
{"series": "A film of wurtzite AlN (0001), at the polar bulk's lattice, between Mo(110) electrodes", "what_changes": "the film's thickness", "about": "These values are gathered from the members' own records, and the series may have further members that aren't given here. A pair of members is compared in the methods that have both. The methods disagree on it if two put it in opposite orders, each by more than any stated margin, and it's otherwise too close to tell if one is within that margin. Signs are counted likewise. A percentage is null where the mean size is within the margin. Agreement between methods doesn't show that they're right.", "quantities": [{"quantity": "the electron barrier at the top electrode, with the polarisation pointing towards it, with HSE06's band edges, in eV", "methods_and_checks": ["Each is a shorted, periodic stack at 0 K, relaxed in r²SCAN+rVV10 in VASP from one domain, with interfaces that the learned potential PET-MAD proposed. The other methods are single points on that structure. The electrodes are strained onto the film, by amounts and in cells that can differ between members. An alloy is one ordered arrangement. A stack with an electrode of pure Fe, Co or Ni has collinear spin, and any other has no spin, even if it's magnetic. A barrier is the distance from the Fermi level to the film's band edge, extrapolated to its outermost cations along the straight line of the electrostatic potential at its middle's atoms, whose slope is the field. In a polar (001) fluorite that line is fitted with a tail from each face, which falls to 31% a plane, so its field is the one that the middle would have without the faces' distortions. The values with HSE06's edges are r²SCAN+rVV10's, moved by HSE06's shift of the edge in the film's bulk, so for one bulk their changes are r²SCAN+rVV10's own. These ideal interfaces miss our marks against measured ones, which are rough, oxidised and full of defects. Our 52 barriers with HSE06's edges are a mean of 0.6 eV (28%) off, counting three that we couldn't calculate as wholly wrong, and their changes between electrodes 0.47 eV (94%), with 71% of signs right. In GaN the Fermi level always came out too near the valence band, by up to 1.2 eV. In our own tests, HSE06 in the whole stack differed from its edges alone by a mean of 0.15 eV, and by up to 0.7 (25%). An electrode twice as thick moved two stacks' barriers by up to 0.07 eV (3%), and Quantum ESPRESSO matched VASP's PBEsol barriers to a mean of 0.01 eV (under 1%). Faces of nearly the same energy can have very different barriers, and the search can miss a lower one. Between HfO₂, Hf₀.₅Zr₀.₅O₂ and ZrO₂ on one electrode, beyond the usual shift between those films, 30% of the barriers differed by over 0.25 eV (14% of their mean), and the worst by 2.5 eV, which can reverse the change on switching. So such a difference may come from the face that was found, and not from the film or electrode."], "members": [{"member": "6 cation planes", "note": "It has doubts on the k-mesh.", "HSE06's edges on r²SCAN+rVV10's line-up": 3.02}, {"member": "8 cation planes", "note": "It has doubts on the k-mesh.", "HSE06's edges on r²SCAN+rVV10's line-up": 3.01}, {"member": "10 cation planes", "note": "It has doubts on the k-mesh.", "HSE06's edges on r²SCAN+rVV10's line-up": 3.02}, {"member": "12 cation planes", "note": "It has doubts on the k-mesh.", "HSE06's edges on r²SCAN+rVV10's line-up": 3.02}]}, {"quantity": "the electron barrier at the top electrode, with the polarisation pointing towards it, in eV", "methods_and_checks": ["Each is a shorted, periodic stack at 0 K, relaxed in r²SCAN+rVV10 in VASP from one domain, with interfaces that the learned potential PET-MAD proposed. The other methods are single points on that structure. The electrodes are strained onto the film, by amounts and in cells that can differ between members. An alloy is one ordered arrangement. A stack with an electrode of pure Fe, Co or Ni has collinear spin, and any other has no spin, even if it's magnetic. A barrier is the distance from the Fermi level to the film's band edge, extrapolated to its outermost cations along the straight line of the electrostatic potential at its middle's atoms, whose slope is the field. In a polar (001) fluorite that line is fitted with a tail from each face, which falls to 31% a plane, so its field is the one that the middle would have without the faces' distortions. These ideal interfaces miss our marks against measured ones, which are rough, oxidised and full of defects. Our 52 barriers with HSE06's edges are a mean of 0.6 eV (28%) off, counting three that we couldn't calculate as wholly wrong, and their changes between electrodes 0.47 eV (94%), with 71% of signs right. In GaN the Fermi level always came out too near the valence band, by up to 1.2 eV. In our own tests, HSE06 in the whole stack differed from its edges alone by a mean of 0.15 eV, and by up to 0.7 (25%). An electrode twice as thick moved two stacks' barriers by up to 0.07 eV (3%), and Quantum ESPRESSO matched VASP's PBEsol barriers to a mean of 0.01 eV (under 1%). Faces of nearly the same energy can have very different barriers, and the search can miss a lower one. Between HfO₂, Hf₀.₅Zr₀.₅O₂ and ZrO₂ on one electrode, beyond the usual shift between those films, 30% of the barriers differed by over 0.25 eV (14% of their mean), and the worst by 2.5 eV, which can reverse the change on switching. So such a difference may come from the face that was found, and not from the film or electrode."], "members": [{"member": "6 cation planes", "note": "It has doubts on the k-mesh.", "r²SCAN+rVV10": 2.92, "PBEsol": 2.45, "LDA": 2.54, "RPBE": 2.54, "TASK": 3.7}, {"member": "8 cation planes", "note": "It has doubts on the k-mesh.", "r²SCAN+rVV10": 2.92, "PBEsol": 2.44, "LDA": 2.53, "RPBE": 2.54, "TASK": 3.7}, {"member": "10 cation planes", "note": "It has doubts on the k-mesh.", "r²SCAN+rVV10": 2.92, "PBEsol": 2.45, "LDA": 2.54, "RPBE": 2.54, "TASK": 3.71}, {"member": "12 cation planes", "note": "It has doubts on the k-mesh.", "r²SCAN+rVV10": 2.93, "PBEsol": 2.45, "LDA": 2.54, "RPBE": 2.54, "TASK": 3.72}], "agreement": {"margin": 0.05, "all methods": {"on_each_member's_sign": {"agree": 4, "disagree": 0}, "on_each_pair's_order": {"agree": 0, "disagree": 0, "too_close_to_tell": 6}}, "PBEsol against r²SCAN+rVV10": {"on_each_member's_sign": {"agree": 4, "disagree": 0}, "on_each_pair's_order": {"agree": 0, "disagree": 0, "too_close_to_tell": 6}, "mean_difference": -0.475, "mean_absolute_difference_as_percent_of_the_mean_size": 16.3, "mean_absolute_difference_in_changes_between_members_as_percent_of_their_mean_size": null}, "LDA against r²SCAN+rVV10": {"on_each_member's_sign": {"agree": 4, "disagree": 0}, "on_each_pair's_order": {"agree": 0, "disagree": 0, "too_close_to_tell": 6}, "mean_difference": -0.385, "mean_absolute_difference_as_percent_of_the_mean_size": 13.2, "mean_absolute_difference_in_changes_between_members_as_percent_of_their_mean_size": null}, "RPBE against r²SCAN+rVV10": {"on_each_member's_sign": {"agree": 4, "disagree": 0}, "on_each_pair's_order": {"agree": 0, "disagree": 0, "too_close_to_tell": 6}, "mean_difference": -0.382, "mean_absolute_difference_as_percent_of_the_mean_size": 13.1, "mean_absolute_difference_in_changes_between_members_as_percent_of_their_mean_size": null}, "TASK against r²SCAN+rVV10": {"on_each_member's_sign": {"agree": 4, "disagree": 0}, "on_each_pair's_order": {"agree": 0, "disagree": 0, "too_close_to_tell": 6}, "mean_difference": 0.785, "mean_absolute_difference_as_percent_of_the_mean_size": 26.9, "mean_absolute_difference_in_changes_between_members_as_percent_of_their_mean_size": null}}}, {"quantity": "the electron barrier at the top electrode, with the polarisation pointing away from it, with HSE06's band edges, in eV", "methods_and_checks": ["Each is a shorted, periodic stack at 0 K, relaxed in r²SCAN+rVV10 in VASP from one domain, with interfaces that the learned potential PET-MAD proposed. The other methods are single points on that structure. The electrodes are strained onto the film, by amounts and in cells that can differ between members. An alloy is one ordered arrangement. A stack with an electrode of pure Fe, Co or Ni has collinear spin, and any other has no spin, even if it's magnetic. A barrier is the distance from the Fermi level to the film's band edge, extrapolated to its outermost cations along the straight line of the electrostatic potential at its middle's atoms, whose slope is the field. In a polar (001) fluorite that line is fitted with a tail from each face, which falls to 31% a plane, so its field is the one that the middle would have without the faces' distortions. The values with HSE06's edges are r²SCAN+rVV10's, moved by HSE06's shift of the edge in the film's bulk, so for one bulk their changes are r²SCAN+rVV10's own. These ideal interfaces miss our marks against measured ones, which are rough, oxidised and full of defects. Our 52 barriers with HSE06's edges are a mean of 0.6 eV (28%) off, counting three that we couldn't calculate as wholly wrong, and their changes between electrodes 0.47 eV (94%), with 71% of signs right. In GaN the Fermi level always came out too near the valence band, by up to 1.2 eV. In our own tests, HSE06 in the whole stack differed from its edges alone by a mean of 0.15 eV, and by up to 0.7 (25%). An electrode twice as thick moved two stacks' barriers by up to 0.07 eV (3%), and Quantum ESPRESSO matched VASP's PBEsol barriers to a mean of 0.01 eV (under 1%). Faces of nearly the same energy can have very different barriers, and the search can miss a lower one. Between HfO₂, Hf₀.₅Zr₀.₅O₂ and ZrO₂ on one electrode, beyond the usual shift between those films, 30% of the barriers differed by over 0.25 eV (14% of their mean), and the worst by 2.5 eV, which can reverse the change on switching. So such a difference may come from the face that was found, and not from the film or electrode."], "members": [{"member": "6 cation planes", "note": "It has doubts on the k-mesh.", "HSE06's edges on r²SCAN+rVV10's line-up": 2.37}, {"member": "8 cation planes", "note": "It has doubts on the k-mesh.", "HSE06's edges on r²SCAN+rVV10's line-up": 2.38}, {"member": "10 cation planes", "note": "It has doubts on the k-mesh.", "HSE06's edges on r²SCAN+rVV10's line-up": 2.37}, {"member": "12 cation planes", "note": "It has doubts on the k-mesh.", "HSE06's edges on r²SCAN+rVV10's line-up": 2.37}]}, {"quantity": "the electron barrier at the top electrode, with the polarisation pointing away from it, in eV", "methods_and_checks": ["Each is a shorted, periodic stack at 0 K, relaxed in r²SCAN+rVV10 in VASP from one domain, with interfaces that the learned potential PET-MAD proposed. The other methods are single points on that structure. The electrodes are strained onto the film, by amounts and in cells that can differ between members. An alloy is one ordered arrangement. A stack with an electrode of pure Fe, Co or Ni has collinear spin, and any other has no spin, even if it's magnetic. A barrier is the distance from the Fermi level to the film's band edge, extrapolated to its outermost cations along the straight line of the electrostatic potential at its middle's atoms, whose slope is the field. In a polar (001) fluorite that line is fitted with a tail from each face, which falls to 31% a plane, so its field is the one that the middle would have without the faces' distortions. These ideal interfaces miss our marks against measured ones, which are rough, oxidised and full of defects. Our 52 barriers with HSE06's edges are a mean of 0.6 eV (28%) off, counting three that we couldn't calculate as wholly wrong, and their changes between electrodes 0.47 eV (94%), with 71% of signs right. In GaN the Fermi level always came out too near the valence band, by up to 1.2 eV. In our own tests, HSE06 in the whole stack differed from its edges alone by a mean of 0.15 eV, and by up to 0.7 (25%). An electrode twice as thick moved two stacks' barriers by up to 0.07 eV (3%), and Quantum ESPRESSO matched VASP's PBEsol barriers to a mean of 0.01 eV (under 1%). Faces of nearly the same energy can have very different barriers, and the search can miss a lower one. Between HfO₂, Hf₀.₅Zr₀.₅O₂ and ZrO₂ on one electrode, beyond the usual shift between those films, 30% of the barriers differed by over 0.25 eV (14% of their mean), and the worst by 2.5 eV, which can reverse the change on switching. So such a difference may come from the face that was found, and not from the film or electrode."], "members": [{"member": "6 cation planes", "note": "It has doubts on the k-mesh.", "r²SCAN+rVV10": 2.28, "PBEsol": 1.85, "LDA": 1.95, "RPBE": 1.92, "TASK": 3.03}, {"member": "8 cation planes", "note": "It has doubts on the k-mesh.", "r²SCAN+rVV10": 2.28, "PBEsol": 1.85, "LDA": 1.95, "RPBE": 1.93, "TASK": 3.03}, {"member": "10 cation planes", "note": "It has doubts on the k-mesh.", "r²SCAN+rVV10": 2.28, "PBEsol": 1.85, "LDA": 1.95, "RPBE": 1.92, "TASK": 3.02}, {"member": "12 cation planes", "note": "It has doubts on the k-mesh.", "r²SCAN+rVV10": 2.28, "PBEsol": 1.86, "LDA": 1.95, "RPBE": 1.93, "TASK": 3.02}], "agreement": {"margin": 0.05, "all methods": {"on_each_member's_sign": {"agree": 4, "disagree": 0}, "on_each_pair's_order": {"agree": 0, "disagree": 0, "too_close_to_tell": 6}}, "PBEsol against r²SCAN+rVV10": {"on_each_member's_sign": {"agree": 4, "disagree": 0}, "on_each_pair's_order": {"agree": 0, "disagree": 0, "too_close_to_tell": 6}, "mean_difference": -0.427, "mean_absolute_difference_as_percent_of_the_mean_size": 18.7, "mean_absolute_difference_in_changes_between_members_as_percent_of_their_mean_size": null}, "LDA against r²SCAN+rVV10": {"on_each_member's_sign": {"agree": 4, "disagree": 0}, "on_each_pair's_order": {"agree": 0, "disagree": 0, "too_close_to_tell": 6}, "mean_difference": -0.33, "mean_absolute_difference_as_percent_of_the_mean_size": 14.5, "mean_absolute_difference_in_changes_between_members_as_percent_of_their_mean_size": null}, "RPBE against r²SCAN+rVV10": {"on_each_member's_sign": {"agree": 4, "disagree": 0}, "on_each_pair's_order": {"agree": 0, "disagree": 0, "too_close_to_tell": 6}, "mean_difference": -0.355, "mean_absolute_difference_as_percent_of_the_mean_size": 15.6, "mean_absolute_difference_in_changes_between_members_as_percent_of_their_mean_size": null}, "TASK against r²SCAN+rVV10": {"on_each_member's_sign": {"agree": 4, "disagree": 0}, "on_each_pair's_order": {"agree": 0, "disagree": 0, "too_close_to_tell": 6}, "mean_difference": 0.745, "mean_absolute_difference_as_percent_of_the_mean_size": 32.7, "mean_absolute_difference_in_changes_between_members_as_percent_of_their_mean_size": null}}}, {"quantity": "the upward polarisation in the film's middle, as a share of the bulk's at the same strain, after relaxing from the upward state", "methods_and_checks": ["Each is a shorted, periodic stack at 0 K, relaxed in r²SCAN+rVV10 in VASP from one domain, with interfaces that the learned potential PET-MAD proposed. The other methods are single points on that structure. The electrodes are strained onto the film, by amounts and in cells that can differ between members. An alloy is one ordered arrangement. A stack with an electrode of pure Fe, Co or Ni has collinear spin, and any other has no spin, even if it's magnetic. The barriers' changes on switching also miss our mark. Eight are a mean of 0.7 eV (130%) from measured ones, which is worse than guessing no change. SrRuO₃'s screening length on BaTiO₃ is 2.1 and 3.4 times two measured ones. An electrode twice as thick moved two stacks' changes by 0.05 eV (14 and 10%). Faces of nearly the same energy can have very different barriers, and the search can miss a lower one. Between HfO₂, Hf₀.₅Zr₀.₅O₂ and ZrO₂ on one electrode, beyond the usual shift between those films, 30% of the barriers differed by over 0.25 eV (14% of their mean), and the worst by 2.5 eV, which can reverse the change on switching. So such a difference may come from the face that was found, and not from the film or electrode."], "members": [{"member": "6 cation planes", "note": "It has doubts on the k-mesh.", "r²SCAN+rVV10": 1.02}, {"member": "8 cation planes", "note": "It has doubts on the k-mesh.", "r²SCAN+rVV10": 1.01}, {"member": "10 cation planes", "note": "It has doubts on the k-mesh.", "r²SCAN+rVV10": 1.01}, {"member": "12 cation planes", "note": "It has doubts on the k-mesh.", "r²SCAN+rVV10": 1.01}]}, {"quantity": "the top electrode's electron barrier with the polarisation pointing away from it, less that with it pointing towards it, in eV", "methods_and_checks": ["Each is a shorted, periodic stack at 0 K, relaxed in r²SCAN+rVV10 in VASP from one domain, with interfaces that the learned potential PET-MAD proposed. The other methods are single points on that structure. The electrodes are strained onto the film, by amounts and in cells that can differ between members. An alloy is one ordered arrangement. A stack with an electrode of pure Fe, Co or Ni has collinear spin, and any other has no spin, even if it's magnetic. A barrier is the distance from the Fermi level to the film's band edge, extrapolated to its outermost cations along the straight line of the electrostatic potential at its middle's atoms, whose slope is the field. In a polar (001) fluorite that line is fitted with a tail from each face, which falls to 31% a plane, so its field is the one that the middle would have without the faces' distortions. A cubic electrode on a perovskite starts from one registry in both polarities, and otherwise each polarity has its own lowest interfaces. A change in their bonding can outweigh the imperfect screening, and reverse the sign. The barriers' changes on switching also miss our mark. Eight are a mean of 0.7 eV (130%) from measured ones, which is worse than guessing no change. SrRuO₃'s screening length on BaTiO₃ is 2.1 and 3.4 times two measured ones. An electrode twice as thick moved two stacks' changes by 0.05 eV (14 and 10%). Faces of nearly the same energy can have very different barriers, and the search can miss a lower one. Between HfO₂, Hf₀.₅Zr₀.₅O₂ and ZrO₂ on one electrode, beyond the usual shift between those films, 30% of the barriers differed by over 0.25 eV (14% of their mean), and the worst by 2.5 eV, which can reverse the change on switching. So such a difference may come from the face that was found, and not from the film or electrode."], "members": [{"member": "6 cation planes", "note": "It has doubts on the k-mesh.", "r²SCAN+rVV10": -0.65, "PBEsol": -0.61, "LDA": -0.59, "RPBE": -0.62, "TASK": -0.68}, {"member": "8 cation planes", "note": "It has doubts on the k-mesh.", "r²SCAN+rVV10": -0.63, "PBEsol": -0.59, "LDA": -0.58, "RPBE": -0.61, "TASK": -0.67}, {"member": "10 cation planes", "note": "It has doubts on the k-mesh.", "r²SCAN+rVV10": -0.65, "PBEsol": -0.6, "LDA": -0.59, "RPBE": -0.62, "TASK": -0.69}, {"member": "12 cation planes", "note": "It has doubts on the k-mesh.", "r²SCAN+rVV10": -0.65, "PBEsol": -0.59, "LDA": -0.58, "RPBE": -0.61, "TASK": -0.69}], "agreement": {"margin": 0.05, "all methods": {"on_each_member's_sign": {"agree": 4, "disagree": 0}, "on_each_pair's_order": {"agree": 0, "disagree": 0, "too_close_to_tell": 6}}, "PBEsol against r²SCAN+rVV10": {"on_each_member's_sign": {"agree": 4, "disagree": 0}, "on_each_pair's_order": {"agree": 0, "disagree": 0, "too_close_to_tell": 6}, "mean_difference": 0.0475, "mean_absolute_difference_as_percent_of_the_mean_size": 7.4, "mean_absolute_difference_in_changes_between_members_as_percent_of_their_mean_size": null}, "LDA against r²SCAN+rVV10": {"on_each_member's_sign": {"agree": 4, "disagree": 0}, "on_each_pair's_order": {"agree": 0, "disagree": 0, "too_close_to_tell": 6}, "mean_difference": 0.06, "mean_absolute_difference_as_percent_of_the_mean_size": 9.3, "mean_absolute_difference_in_changes_between_members_as_percent_of_their_mean_size": null}, "RPBE against r²SCAN+rVV10": {"on_each_member's_sign": {"agree": 4, "disagree": 0}, "on_each_pair's_order": {"agree": 0, "disagree": 0, "too_close_to_tell": 6}, "mean_difference": 0.03, "mean_absolute_difference_as_percent_of_the_mean_size": 4.7, "mean_absolute_difference_in_changes_between_members_as_percent_of_their_mean_size": null}, "TASK against r²SCAN+rVV10": {"on_each_member's_sign": {"agree": 4, "disagree": 0}, "on_each_pair's_order": {"agree": 0, "disagree": 0, "too_close_to_tell": 6}, "mean_difference": -0.0375, "mean_absolute_difference_as_percent_of_the_mean_size": 5.8, "mean_absolute_difference_in_changes_between_members_as_percent_of_their_mean_size": null}}}, {"quantity": "the top electrode's effective screening length, in Å", "methods_and_checks": ["Each is a shorted, periodic stack at 0 K, relaxed in r²SCAN+rVV10 in VASP from one domain, with interfaces that the learned potential PET-MAD proposed. The other methods are single points on that structure. The electrodes are strained onto the film, by amounts and in cells that can differ between members. An alloy is one ordered arrangement. A stack with an electrode of pure Fe, Co or Ni has collinear spin, and any other has no spin, even if it's magnetic. A barrier is the distance from the Fermi level to the film's band edge, extrapolated to its outermost cations along the straight line of the electrostatic potential at its middle's atoms, whose slope is the field. In a polar (001) fluorite that line is fitted with a tail from each face, which falls to 31% a plane, so its field is the one that the middle would have without the faces' distortions. The effective screening length is ε₀ times the barrier's change on switching, over the displacement field's. A cubic electrode on a perovskite starts from one registry in both polarities, and otherwise each polarity has its own lowest interfaces. A change in their bonding can outweigh the imperfect screening, and reverse the sign. The barriers' changes on switching also miss our mark. Eight are a mean of 0.7 eV (130%) from measured ones, which is worse than guessing no change. SrRuO₃'s screening length on BaTiO₃ is 2.1 and 3.4 times two measured ones. An electrode twice as thick moved two stacks' changes by 0.05 eV (14 and 10%). Faces of nearly the same energy can have very different barriers, and the search can miss a lower one. Between HfO₂, Hf₀.₅Zr₀.₅O₂ and ZrO₂ on one electrode, beyond the usual shift between those films, 30% of the barriers differed by over 0.25 eV (14% of their mean), and the worst by 2.5 eV, which can reverse the change on switching. So such a difference may come from the face that was found, and not from the film or electrode."], "members": [{"member": "6 cation planes", "note": "It has doubts on the k-mesh.", "r²SCAN+rVV10": -0.02}, {"member": "8 cation planes", "note": "It has doubts on the k-mesh.", "r²SCAN+rVV10": -0.02}, {"member": "10 cation planes", "note": "It has doubts on the k-mesh.", "r²SCAN+rVV10": -0.021}, {"member": "12 cation planes", "note": "It has doubts on the k-mesh.", "r²SCAN+rVV10": -0.021}]}, {"quantity": "the field along the polarisation, in MV/cm", "methods_and_checks": ["Each is a shorted, periodic stack at 0 K, relaxed in r²SCAN+rVV10 in VASP from one domain, with interfaces that the learned potential PET-MAD proposed. The other methods are single points on that structure. The electrodes are strained onto the film, by amounts and in cells that can differ between members. An alloy is one ordered arrangement. A stack with an electrode of pure Fe, Co or Ni has collinear spin, and any other has no spin, even if it's magnetic. A barrier is the distance from the Fermi level to the film's band edge, extrapolated to its outermost cations along the straight line of the electrostatic potential at its middle's atoms, whose slope is the field. In a polar (001) fluorite that line is fitted with a tail from each face, which falls to 31% a plane, so its field is the one that the middle would have without the faces' distortions. A cubic electrode on a perovskite starts from one registry in both polarities, and otherwise each polarity has its own lowest interfaces. A change in their bonding can outweigh the imperfect screening, and reverse the sign. The barriers' changes on switching also miss our mark. Eight are a mean of 0.7 eV (130%) from measured ones, which is worse than guessing no change. SrRuO₃'s screening length on BaTiO₃ is 2.1 and 3.4 times two measured ones. An electrode twice as thick moved two stacks' changes by 0.05 eV (14 and 10%). Faces of nearly the same energy can have very different barriers, and the search can miss a lower one. Between HfO₂, Hf₀.₅Zr₀.₅O₂ and ZrO₂ on one electrode, beyond the usual shift between those films, 30% of the barriers differed by over 0.25 eV (14% of their mean), and the worst by 2.5 eV, which can reverse the change on switching. So such a difference may come from the face that was found, and not from the film or electrode."], "members": [{"member": "6 cation planes", "note": "It has doubts on the k-mesh.", "r²SCAN+rVV10": 5.17, "PBEsol": 4.88, "LDA": 4.76, "RPBE": 4.98, "TASK": 5.42}, {"member": "8 cation planes", "note": "It has doubts on the k-mesh.", "r²SCAN+rVV10": 3.63, "PBEsol": 3.39, "LDA": 3.31, "RPBE": 3.48, "TASK": 3.85}, {"member": "10 cation planes", "note": "It has doubts on the k-mesh.", "r²SCAN+rVV10": 2.89, "PBEsol": 2.69, "LDA": 2.62, "RPBE": 2.76, "TASK": 3.09}, {"member": "12 cation planes", "note": "It has doubts on the k-mesh.", "r²SCAN+rVV10": 2.37, "PBEsol": 2.15, "LDA": 2.13, "RPBE": 2.24, "TASK": 2.53}], "agreement": {"margin": 0.3, "all methods": {"on_each_member's_sign": {"agree": 4, "disagree": 0}, "on_each_pair's_order": {"agree": 6, "disagree": 0}}, "PBEsol against r²SCAN+rVV10": {"on_each_member's_sign": {"agree": 4, "disagree": 0}, "on_each_pair's_order": {"agree": 6, "disagree": 0}, "mean_difference": -0.238, "mean_absolute_difference_as_percent_of_the_mean_size": 6.8, "mean_absolute_difference_in_changes_between_members_as_percent_of_their_mean_size": 3.2}, "LDA against r²SCAN+rVV10": {"on_each_member's_sign": {"agree": 4, "disagree": 0}, "on_each_pair's_order": {"agree": 6, "disagree": 0}, "mean_difference": -0.31, "mean_absolute_difference_as_percent_of_the_mean_size": 8.8, "mean_absolute_difference_in_changes_between_members_as_percent_of_their_mean_size": 6.1}, "RPBE against r²SCAN+rVV10": {"on_each_member's_sign": {"agree": 4, "disagree": 0}, "on_each_pair's_order": {"agree": 6, "disagree": 0}, "mean_difference": -0.15, "mean_absolute_difference_as_percent_of_the_mean_size": 4.3, "mean_absolute_difference_in_changes_between_members_as_percent_of_their_mean_size": 2.2}, "TASK against r²SCAN+rVV10": {"on_each_member's_sign": {"agree": 4, "disagree": 0}, "on_each_pair's_order": {"agree": 6, "disagree": 0}, "mean_difference": 0.207, "mean_absolute_difference_as_percent_of_the_mean_size": 5.9, "mean_absolute_difference_in_changes_between_members_as_percent_of_their_mean_size": 3.2}}}]}